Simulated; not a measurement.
{"material": "amorphous Si₈₃Zr₁₇ oxynitride with 75% N", "family": "silicate glasses and oxynitrides", "design": {"base": "Si", "second": "Zr", "second_percent": 17, "third": null, "third_percent": 0, "fourth": null, "fourth_percent": 0, "nitrogen": 75}, "nominal_atomic_percent": {"N": 44.44, "O": 14.81, "Si": 33.81, "Zr": 6.93}, "method": "One cell of this glass, which learned potentials quenched from the melt and DFT then relaxed. One cell's values scatter about the glass's. Springs kept the hot anions from pairing. So fast a quench leaves more disorder than a real glass has, and the composition may really crystallise or unmix. VASP then calculated the cells in r²SCAN+rVV10 at one k-point, without spin. A cell counts as relaxed if no force is over 0.15 eV/Å. A learned potential proposes how the ions follow a strain or a field, and directions in which it slides are pinned. That can leave one cell's modulus a fifth too high. The moduli are Voigt's averages, an upper bound. Neighbours are counted within 1.32 times the cation's usual distance to its three nearest anions, and their means are over the cations. The mean bond length averages each kind of bond's median. The formation energy is from the elements' crystals and molecules, whose runs had their own cutoff and k-meshes, with no correction. The electrons' responses are plain r²SCAN's. The spectrum is of independent electrons on a finer mesh, with the empty bands raised by HSE06's shift. Tauc's line is fitted where α is 30,000 to 200,000 per cm, and no gap is given where it ends well below the cells' lowest transitions. The index is at 633 nm, from ε∞ in a finite field, with that spectrum's dispersion.", "check_against_measurements": {"summary": "Against measurements on dense films and bulk glasses of oxides and oxynitrides, this method's mean error, and its root-mean-square error in a change, were: density 1% low and 5% (45 cases); Young's modulus 18% low and 21% (29 cases); index 1% high and 3% (34 cases); dielectric constant κ 3% low and 37% (76 cases); Tauc gap 13% low and 23% (31 cases, and 1 with no value). Over amorphous materials of all sorts, they were 1% high and 2% for 50 bond lengths, and 1% high and 13% for 53 coordination numbers. No formation energy or thermal conductivity was compared.", "properties": {"density": {"bar": "met", "least_change_taken_as_resolved": "12%"}, "Young's modulus": {"bar": "missed, with an error in a change of 21% (23% among films), against a bar of 11% and 64% for predicting no change", "least_change_taken_as_resolved": "26%"}, "refractive index": {"bar": "missed, with an error in a change of 4.1% among films, against a bar of 3.5% and 19% for predicting no change", "least_change_taken_as_resolved": "7%"}, "dielectric constant κ": {"bar": "missed, with an error in a change of 37% (45% among films), against a bar of 15% and 90% for predicting no change", "least_change_taken_as_resolved": "45%"}, "Tauc gap": {"bar": "missed, with an error in a change of 23%, against a bar of 9% and 39% for predicting no change", "least_change_taken_as_resolved": "26%"}, "mean bond length": {"bar": "missed, with an error in a change of 2.7% among films, against a bar of 2% and 22% for predicting no change", "least_change_taken_as_resolved": "4%"}, "mean coordination number": {"bar": "missed, with an error in a change of 13% (15% among films), against a bar of 10% and 69% for predicting no change", "least_change_taken_as_resolved": "17%"}}}, "atoms_in_the_cell": {"N": 46, "O": 15, "Si": 35, "Zr": 7}, "density_g_per_cm3": 3.359, "youngs_modulus_gpa": 181.031, "mean_coordination": 4.286, "mean_bond_length_angstrom": 1.821, "formation_energy_ev_per_atom": -1.559, "bulk_modulus_gpa": 124.685, "shear_modulus_gpa": 71.951, "failures": [], "structure_from_the_learned_potential": {"cubic_cell_side_angstrom": 10.752, "positions_angstrom": {"N": [[7.386, 9.232, 0.491], [7.822, 2.238, 0.81], [10.467, 5.261, 8.025], [7.797, 7.667, 8.143], [8.886, 0.582, 9.485], [8.255, 6.688, 0.47], [5.595, 7.427, 10.036], [4.568, 3.222, 0.001], [8.231, 2.986, 3.285], [1.842, 6.99, 7.232], [0.008, 1.035, 0.617], [7.498, 5.653, 4.225], [3.731, 3.218, 4.716], [10.152, 8.812, 0.571], [0.476, 3.945, 1.741], [2.645, 5.792, 1.191], [1.007, 10.138, 2.535], [6.651, 4.717, 9.93], [5.252, 7.599, 7.275], [8.659, 8.201, 2.812], [0.154, 2.578, 8.989], [4.734, 5.131, 3.011], [6.581, 2.016, 8.94], [3.951, 0.246, 1.224], [3.86, 5.774, 5.643], [1.652, 4.374, 9.663], [0.447, 1.976, 3.533], [2.943, 2.519, 2.175], [7.6, 9.08, 5.692], [6.666, 10.01, 8.24], [2.045, 9.335, 0.111], [5.597, 2.011, 2.559], [6.246, 9.801, 2.798], [9.874, 6.787, 6.136], [3.227, 9.194, 8.513], [3.46, 8.752, 5.652], [1.903, 4.779, 3.623], [3.455, 6.349, 9.306], [0.822, 0.019, 8.882], [3.533, 8.951, 2.919], [2.716, 1.424, 9.906], [4.246, 0.528, 3.988], [4.995, 4.284, 7.979], [6.873, 4.618, 1.686], [5.935, 7.167, 1.974], [10.637, 8.285, 8.688]], "O": [[9.372, 4.364, 10.474], [9.006, 10.71, 2.179], [5.154, 1.166, 6.907], [9.375, 4.1, 5.497], [7.735, 0.972, 6.408], [6.694, 3.405, 5.445], [1.901, 0.011, 4.825], [9.449, 10.101, 7.263], [10.744, 6.572, 2.14], [2.578, 3.102, 7.568], [1.143, 9.43, 6.612], [9.876, 10.667, 4.787], [7.878, 5.022, 7.272], [5.481, 7.677, 4.43], [0.854, 6.75, 10.35]], "Si": [[0.675, 8.352, 10.282], [2.207, 5.848, 10.328], [2.609, 9.849, 1.697], [2.456, 8.576, 7.014], [5.609, 3.44, 9.386], [4.074, 2.179, 3.46], [7.819, 9.558, 2.114], [6.731, 7.671, 0.499], [1.911, 2.735, 9.006], [6.982, 2.897, 2.131], [7.911, 5.0, 0.267], [5.165, 0.332, 2.528], [4.479, 7.363, 5.694], [2.402, 10.448, 9.536], [3.534, 4.864, 4.207], [4.333, 7.829, 8.966], [10.468, 10.337, 1.414], [3.258, 9.956, 4.434], [0.172, 6.891, 7.536], [1.227, 5.441, 2.158], [8.645, 10.474, 5.881], [6.338, 5.701, 2.97], [9.367, 5.202, 6.696], [10.638, 4.231, 9.385], [6.786, 8.674, 7.214], [7.726, 1.577, 10.086], [0.137, 9.725, 7.789], [3.579, 1.906, 0.627], [7.981, 3.972, 4.627], [5.202, 8.396, 2.967], [6.564, 0.812, 7.609], [0.571, 0.351, 3.978], [10.491, 1.103, 9.716], [9.496, 7.446, 1.523], [1.517, 3.164, 2.914]], "Zr": [[4.676, 5.245, 0.848], [9.823, 2.49, 1.956], [2.974, 5.166, 7.58], [8.38, 9.2, 9.385], [6.556, 6.011, 8.3], [5.009, 3.021, 6.299], [8.475, 7.435, 4.744]]}}, "structure_relaxed_by_dft": {"cubic_cell_side_angstrom": 10.739, "positions_angstrom": {"N": [[7.384, 9.233, 0.485], [7.809, 2.234, 0.809], [10.476, 5.253, 7.999], [7.78, 7.66, 8.136], [8.868, 0.586, 9.467], [8.245, 6.677, 0.475], [5.569, 7.398, 10.054], [4.541, 3.238, 0.006], [8.212, 2.989, 3.28], [1.86, 6.984, 7.207], [0.011, 1.035, 0.613], [7.498, 5.648, 4.217], [3.716, 3.222, 4.703], [10.135, 8.805, 0.559], [0.454, 3.94, 1.748], [2.635, 5.771, 1.198], [1.012, 10.119, 2.536], [6.639, 4.719, 9.923], [5.251, 7.594, 7.275], [8.657, 8.197, 2.805], [0.155, 2.569, 8.964], [4.717, 5.133, 3.002], [6.56, 2.019, 8.932], [3.949, 0.24, 1.218], [3.873, 5.762, 5.646], [1.647, 4.363, 9.642], [0.435, 1.963, 3.538], [2.922, 2.504, 2.175], [7.579, 9.079, 5.689], [6.663, 10.012, 8.234], [2.04, 9.319, 0.115], [5.589, 2.008, 2.55], [6.248, 9.786, 2.798], [9.861, 6.782, 6.125], [3.227, 9.179, 8.506], [3.47, 8.741, 5.641], [1.888, 4.776, 3.627], [3.445, 6.337, 9.302], [0.817, 0.008, 8.88], [3.541, 8.942, 2.919], [2.722, 1.415, 9.892], [4.248, 0.533, 3.982], [4.989, 4.284, 7.97], [6.855, 4.616, 1.681], [5.934, 7.159, 1.973], [10.63, 8.267, 8.667]], "O": [[9.358, 4.359, 10.436], [9.007, 10.705, 2.183], [5.134, 1.154, 6.889], [9.369, 4.086, 5.484], [7.728, 0.985, 6.404], [6.671, 3.41, 5.441], [1.907, 0.014, 4.825], [9.434, 10.085, 7.256], [10.725, 6.565, 2.139], [2.581, 3.101, 7.549], [1.139, 9.418, 6.599], [9.866, 10.641, 4.789], [7.888, 4.997, 7.282], [5.496, 7.656, 4.43], [0.847, 6.732, 10.333]], "Si": [[0.674, 8.337, 10.263], [2.198, 5.829, 10.321], [2.609, 9.838, 1.695], [2.461, 8.579, 7.0], [5.59, 3.444, 9.381], [4.066, 2.182, 3.453], [7.817, 9.555, 2.113], [6.726, 7.672, 0.5], [1.911, 2.721, 8.993], [6.967, 2.898, 2.125], [7.905, 4.99, 0.271], [5.165, 0.328, 2.522], [4.485, 7.349, 5.691], [2.405, 10.43, 9.527], [3.523, 4.865, 4.201], [4.328, 7.817, 8.966], [10.468, 10.323, 1.409], [3.267, 9.951, 4.434], [0.191, 6.884, 7.512], [1.214, 5.431, 2.166], [8.627, 10.464, 5.877], [6.328, 5.693, 2.972], [9.37, 5.19, 6.679], [10.628, 4.219, 9.358], [6.766, 8.677, 7.209], [7.709, 1.576, 10.074], [0.138, 9.714, 7.777], [3.572, 1.908, 0.63], [7.966, 3.968, 4.625], [5.207, 8.382, 2.968], [6.549, 0.821, 7.599], [0.57, 0.338, 3.983], [10.475, 1.1, 9.7], [9.482, 7.439, 1.516], [1.505, 3.158, 2.92]], "Zr": [[4.673, 5.284, 0.836], [9.809, 2.472, 1.973], [2.966, 5.153, 7.576], [8.394, 9.19, 9.364], [6.56, 5.992, 8.284], [4.979, 3.013, 6.293], [8.457, 7.436, 4.735]]}}, "run_times": ["melt and quench on the learned potential PET-MAD-S 1.6 (with VASP's single points, to correct its pressure), 6 runs (96 to 103 atoms): 3,158 to 8,153 s each on 4 vCPUs (AMD EPYC, Intel Xeon).", "r²SCAN+rVV10 relaxation in VASP, 6 runs (96 to 103 atoms): 211 to 403 s each on 16 vCPUs (AMD EPYC, Intel Xeon).", "r²SCAN response to a field in VASP, 4 runs (96 to 103 atoms): 657 to 2,074 s each on 16 vCPUs (AMD EPYC, Intel Xeon).", "r²SCAN+rVV10 force constants in VASP, 4 runs (96 to 103 atoms): 330 to 639 s each on 16 vCPUs (AMD EPYC, Intel Xeon).", "r²SCAN+rVV10 elastic constants in VASP, 6 runs (96 to 103 atoms): 476 to 1,659 s each on 16 vCPUs (AMD EPYC, Intel Xeon).", "HSE06 levels in VASP, 4 runs (96 to 103 atoms): 108 to 629 s each on 16 vCPUs (AMD EPYC, Intel Xeon).", "r²SCAN optical spectrum in VASP, 4 runs (96 to 103 atoms): 365 to 570 s each on 16 vCPUs (AMD EPYC, Intel Xeon)."]}